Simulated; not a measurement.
{"formula": "SrCaLaSbO6", "space_group": "Pc", "property": "Seebeck coefficient against doping and temperature", "of": {"carriers": "electrons"}, "method": {"name": "Boltzmann equation at a constant relaxation time, on r²SCAN's bands with spin–orbit coupling", "program": "The DFT code and BoltzTraP2 26.3.1", "known_error": "In our only tests with gaps over 1 eV in r²SCAN, on three oxides and TiCoSb, whose gaps reach 2.2 eV, it fell short of all 14 measured coefficients, typically by a third. Our checks add no k-points between the lines that a note describes, so a value can occasionally be off by several times what they show, above all where many bands cross near an edge, as in a supercell."}, "notes": ["Each mass is that of one parabolic band with as many electrons and the same conductivity or Seebeck coefficient.", "The values without an axis are for grains of all orientations side by side. In so low a symmetry the axes are the conductivity's principal ones, which are found anew at each doping and temperature.", "While one sign of carrier conducts, the coefficient depends on how the relaxation time changes with energy, and not on its length. The second set of values has scattering in proportion to the density of states, which in doped crystals missed measurements by more, nearly always falling short, and sometimes had the wrong sign.", "The highest power factor is sought among the dopings of 10¹⁷ to 10²¹ per cm³ that give the coefficient the carriers' own sign, and leave the Fermi level within 0.5 eV of the gap.", "Doping only moves the Fermi level in the static crystal's bands, which is crude at 10²¹ per cm³. Phonon drag and polarons are left out, and whether the crystal can be so doped or so heated isn't calculated.", "The remaining notes are on the crystal's structure and ground state.", "The gap in r²SCAN is typically 20 to 30% too narrow, by our tests."], "values": {"net_doping_per_cm3": [1e+18, 1e+19, 1e+20, 1e+21], "seebeck_coefficient_microvolt_per_K": {"300 K": [-435, -242, -86, -36], "600 K": [-532, -336, -158, -64], "900 K": [-608, -411, -225, -92]}, "seebeck_coefficient_with_scattering_by_density_of_states_microvolt_per_K": {"300 K": [-384, -193, -46, 50], "600 K": [-470, -274, -94, 46], "900 K": [-534, -336, -147, 12]}, "seebeck_coefficient_by_axis_microvolt_per_K": {"best conducting": {"300 K": [-436, -243, -87, -44], "600 K": [-535, -339, -162, -73], "900 K": [-614, -417, -231, -100]}, "second": {"300 K": [-435, -242, -86, -33], "600 K": [-531, -335, -157, -59], "900 K": [-605, -408, -222, -87]}, "third": {"300 K": [-434, -242, -85, -26], "600 K": [-530, -333, -155, -56], "900 K": [-603, -406, -219, -85]}}, "conductivity_over_relaxation_time_1e18_per_ohm_m_s": {"300 K": [0.041, 0.41, 3.6, 17], "600 K": [0.035, 0.35, 3.1, 15], "900 K": [0.024, 0.24, 2.2, 11]}, "conductivity_over_relaxation_time_by_axis_1e18_per_ohm_m_s": {"best conducting": {"300 K": [0.045, 0.44, 4.0, 21], "600 K": [0.038, 0.38, 3.4, 18], "900 K": [0.027, 0.27, 2.4, 14]}, "second": {"300 K": [0.04, 0.39, 3.5, 16], "600 K": [0.034, 0.33, 3.0, 14], "900 K": [0.023, 0.23, 2.1, 11]}, "third": {"300 K": [0.039, 0.39, 3.4, 15], "600 K": [0.033, 0.33, 2.9, 13], "900 K": [0.022, 0.22, 2.0, 9.9]}}, "fermi_level_above_the_conduction_band_bottom_eV": {"300 K": [-0.07, 0.0, 0.11, 0.34], "600 K": [-0.19, -0.07, 0.08, 0.3], "900 K": [-0.36, -0.18, 0.01, 0.24]}, "conductivity_mass_in_electron_masses": {"300 K": [0.68, 0.69, 0.78, 1.6], "600 K": [0.8, 0.81, 0.91, 1.9], "900 K": [1.2, 1.2, 1.3, 2.5]}, "seebeck_mass_in_electron_masses": {"300 K": [0.63, 0.64, 0.65, 1.2], "600 K": [0.67, 0.68, 0.71, 1.1], "900 K": [0.81, 0.81, 0.85, 1.1]}, "highest_power_factor_over_relaxation_time_1e10_W_per_m_K2_s": {"300 K": 3.0, "600 K": 7.8, "900 K": 12}, "doping_at_that_power_factor_per_cm3": {"300 K": 4e+19, "600 K": 1e+20, "900 K": 3e+20}, "seebeck_coefficient_at_that_power_factor_microvolt_per_K": {"300 K": -137, "600 K": -144, "900 K": -158}, "gap_of_these_bands_eV": 4.66}, "structure": {"cell": {"a": 5.767, "b": 5.931, "c": 10.051, "beta": 124.88}, "sites": [["Sr", "2a", 0, 0.2077, 0], ["Ca", "2a", 0.2615, 0.2449, 0.7501], ["La", "2a", 0.5228, 0.3019, 0.4978], ["Sb", "2a", 0.7616, 0.2488, 0.2505], ["O", "2a", 0.0984, 0.2163, 0.4804], ["O", "2a", 0.4425, 0.291, 0.0194], ["O", "2a", 0.5315, 0.0674, 0.3018], ["O", "2a", 0.6254, 0.481, 0.8066], ["O", "2a", 0.878, 0.0326, 0.6934], ["O", "2a", 0.9918, 0.4433, 0.2071]], "relaxed_in": "r²SCAN", "starting_structure": "a calculated one from the Alexandria database"}, "ground_state": {"method": "r²SCAN", "program": "dft", "energy_above_hull_meV_per_atom": 0, "magnetic_order": "none"}, "notes_on_the_results": {"notes": ["The bands have a gap of 4.66 eV, against a gap of 4.66 eV without spin–orbit coupling. r²SCAN puts empty f bands too low and filled ones too high, so these results would be unreliable if the narrow f bands of La lay near a band edge, which this calculation doesn't tell.", "Within 0.3 eV of their bottom, the conduction bands have minima at Γ (one valley) and at Γ (one valley, 0.29 eV higher).", "The sums count the calculated bands' states within 1.2 eV of the band edges, with BoltzTraP2's limit on the Fermi function's argument (fd._FD_XMAX) set to 60. For the second set, our script finds the mean squared velocity at each energy in bins of 0.005 meV, on up to eight randomly shifted k-meshes.", "BoltzTraP2 interpolated the bands from 485 k-points that symmetry leaves distinct, and misses further points near the edges by about 1 meV. The crystal's lattice planes lie up to 8.2 Å apart, so each k-point near a band edge was put on a line of 12 across the zone, at right angles to those planes. As a check, the sums were repeated with lines of half as many, and with a Fourier series that is smoother from one line to the next, each time with other random shifts. That changes the given tables of Seebeck coefficients and conductivities by 1% or less, with a coefficient's size taken as at least 86 μV/K and at most 500."]}, "run_times": {"this_property": ["r²SCAN+SOC single point with band energies, 3 runs (20 atoms, 36 k-points): from 23 s (bands at 5 k-points) to 2.2 min (bands at 147 k-points) on 16 vCPUs (AMD EPYC), summing to 3.5 min.", "r²SCAN+SOC single point with band energies, 2 runs (20 atoms, 36 k-points): 3.2 min (bands at 165 k-points) and 5.3 min (bands at 166 k-points) on 16 vCPUs (Intel Xeon).", "BoltzTraP2, band interpolation and Boltzmann transport, 3 runs (20 atoms, 66 bands): from 54 s to 73 s (both of those: 485 irreducible k-points) on 4 vCPUs (AMD EPYC), summing to 3.1 min.", "BoltzTraP2, band interpolation and search for valleys (20 atoms, 66 bands, 160 irreducible k-points): 5 s on 4 vCPUs (AMD EPYC).", "Together these used 3.4 vCPU-hours."]}}